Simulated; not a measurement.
{"formula": "Ag3Sn2Si3P6", "space_group": "I-43m", "property": "refractive index and optical absorption", "method": {"name": "r²SCAN by independent particles, moved to HSE06's gap, without excitons, local fields, phonons or spin–orbit coupling", "program": "dft", "known_error": "In our tests on 54 crystals with direct gaps over 1.2 eV, it missed the refractive index measured below the gap by 3% on average, while Abbe numbers were about a quarter too high, and absorption near the edge was often only half the measured."}, "notes": ["The onsets share the error of HSE06's gap. In our tests on 80 compounds of Cu or Ag, HSE06 missed the measured gap by 0.35 eV on average, and was usually too narrow.", "Coordinates of k are in the reciprocal axes of the conventional cell."], "caution": "Some of these results are doubtful; see the notes after them.", "structure": {"cell": {"a": 10.407}, "sites": [["Ag", "12e", 0.1966, 0, 0], ["Sn", "8c", 0.2053, 0.2053, 0.2053], ["Si", "12d", 0.25, 0.5, 0], ["P", "24g", 0.1257, 0.1257, 0.6266]], "relaxed_in": "r²SCAN", "starting_structure": "a measured one from the Crystallography Open Database"}, "values": {"refractive_index_at_long_wavelengths": 4.39, "electronic_permittivity": 19.3, "refractive_index_at_589_nm": 4.07, "abbe_number": null, "onset_of_direct_absorption_at_1_per_μm_eV": 0.55, "onset_above_band_gap_eV": 0.04, "onset_of_direct_absorption_at_10_per_μm_eV": 0.9, "direct_absorption_at_589_nm_per_μm": 10, "efficiency_of_an_ideal_solar_cell_0.5_μm_thick_by_direct_absorption_percent": 14.8}, "ground_state": {"method": "r²SCAN", "program": "dft", "energy_above_hull_meV_per_atom": 0, "magnetic_order": "none"}, "notes_on_the_results": {"notes": ["Every transition is moved up by 0.15 eV, which makes the least direct gap 0.55 eV, as in HSE06. The band gap in HSE06 is 0.51 eV, and without phonons nothing is absorbed between the two.", "The transition across r²SCAN's least direct gap, at a point near k = (0.67, 0, 0), is weak: its Kane energy 2|p|²/m is 0.72 eV, as a mean over polarisations. The first transition at that point whose mean Kane energy is 1 eV or more lies 1.11 eV higher.", "Up to 8 eV, the mean ε₂, smoothed, has peaks of 10 at 1.0 eV, 21 at 3.4 eV and 20 at 4.0 eV.", "Light of 589 nm lies above the direct gap, so the index there is the real part of a complex one, which we haven't tested and which can change fast with the wavelength. The index rises by 1.0879 from 656 to 486 nm, for an Abbe number of 2.8, which doesn't count, since the crystal absorbs at or near those wavelengths.", "Sunlight (AM1.5G) offers 66.5 mA/cm² above the band gap of 0.51 eV, of which a film 500 nm thick on a mirror, with no reflection at its front, absorbs 64.4. With only the radiative loss of a perfect absorber with that gap, a film's efficiency would be 14.8%.", "The remaining notes are on the crystal's structure and ground state.", "In r²SCAN, a gap as narrow as this crystal's is often half the real one, or less."]}, "run_times": {"this_property": ["HSE06 single point with band energies (28 atoms, 3×3×3 k-mesh, bands at 2 k-points): 96 s on 16 vCPUs (AMD EPYC).", "r²SCAN single point with independent-particle optics, 2 runs (28 atoms, 4×4×4 k-mesh): 49 s (1 k-point for the optics, 34 empty bands) and 13 min (108 empty bands) on 4 vCPUs (AMD EPYC).", "Together these used 82 vCPU-minutes."]}}